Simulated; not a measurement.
{"formula": "KCuTiSeS2", "space_group": "P2_1/m", "property": "Bader charges", "method": {"name": "r²SCAN, with Bader's analysis of the density", "program": "our DFT code", "known_error": "In our tests on over 100 crystals, our DFT code's and VASP's mean charges of an element differed by 0.01 e in the median, and by about 0.3 e at most, in perchlorates, where our DFT code's match a calculation with all the electrons."}, "notes": ["A Bader charge is not an oxidation state: in a salt it's usually smaller, and in an alloy it also counts how the atoms share the space.", "Our own script averages the atoms' charges, and gives any maximum of the density on a bond between two like atoms of a non-metal or metalloid to those atoms.", "Electrons between the atoms, as in an electride, count as an atom's unless the density has a maximum there.", "The remaining notes are on the crystal's structure and ground state.", "r²SCAN puts Cu's and Ag's filled d levels too high, so such a compound's gap is typically 0.6 to 1.1 eV too narrow, and can close."], "structure": {"cell": {"a": 8.21, "b": 3.656, "c": 9.285, "beta": 112.53}, "sites": [["K", "2e", 0.2263, 0.25, 0.244], ["Cu", "2e", 0.0809, 0.25, 0.6044], ["Ti", "2e", 0.6831, 0.25, 0.1577], ["Se", "2e", 0.754, 0.25, 0.4468], ["S", "2e", 0.1222, 0.25, 0.858], ["S", "2e", 0.5334, 0.25, 0.8683]], "relaxed_in": "r²SCAN", "starting_structure": "a calculated one from the Open Quantum Materials Database"}, "values": {"mean_charges_e": {"K": 0.83, "Cu": 0.38, "Ti": 1.83, "Se": -0.84, "S": -1.1}, "mean_basin_volumes_Å3": {"K": 20.6, "Cu": 12.7, "Ti": 9.2, "Se": 31.4, "S": 27.4}}, "ground_state": {"method": "r²SCAN", "program": "our DFT code", "energy_above_hull_meV_per_atom": 1, "magnetic_order": "none"}, "run_times": {"this_property": ["Our DFT code, r²SCAN single point with Bader charges (12 atoms, 350 k-points): 22 s on 16 vCPUs (Intel Xeon)."]}}